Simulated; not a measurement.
{"formula": "Sc3TiSn2N2", "space_group": "P3m1", "property": "relaxed structure and formation energy", "method": {"name": "r²SCAN", "program": "dft", "known_error": "On compounds other than oxides and halides in our tests, it missed measured formation enthalpies by 0.06 eV per atom and volumes by 1.6% on average. Its competing phases and elements may have used any of our builds. Put on one zero, their energies agreed within 0.13 meV per atom in nine of ten, but about one magnetic run in fifty ended in another state."}, "notes": ["A learned potential took the relaxation's first steps, and DFT finished it. No distortion of lower symmetry was looked for, except any that an order of spins or orbitals brings, so the crystal may be unstable against one.", "The values with spin–orbit coupling rest on a further run, with no atom moved. All the others leave it out.", "The hull is built from a list of measured and predicted phases of these elements, in the same method. Most of those were relaxed by a learned potential and then loosely by DFT, which in a few left the potential's cell as it was.", "In our tests the cohesive energies of 22 transition metals missed by 0.4 eV per atom on average, and a compound carries its elements' errors in proportion.", "The states at the Fermi level are averaged over about 0.1 eV.", "A label such as Sc1 counts that element's sites, in the structure's order.", "Our list of phases has no other structure of this formula, so none was compared."], "structure": {"cell": {"a": 3.247, "c": 14.215}, "sites": [["Sc", "1a", 0, 0, 0], ["Sc", "1a", 0, 0, 0.3437], ["Sc", "1b", "1/3", "2/3", 0.5113], ["Ti", "1b", "1/3", "2/3", 0.8419], ["Sn", "1a", 0, 0, 0.6822], ["Sn", "1b", "1/3", "2/3", 0.1721], ["N", "1c", "2/3", "1/3", 0.4267], ["N", "1c", "2/3", "1/3", 0.9171]], "relaxed_in": "r²SCAN", "before_relaxation": {"source": "a calculated one from the Open Quantum Materials Database", "space_group": "P3m1", "cell": {"a": 3.251, "c": 14.277}, "sites": [["Sc", "1a", 0, 0, 0], ["Sc", "1a", 0, 0, 0.3428], ["Sc", "1b", "1/3", "2/3", 0.5103], ["Ti", "1b", "1/3", "2/3", 0.8424], ["Sn", "1a", 0, 0, 0.6823], ["Sn", "1b", "1/3", "2/3", 0.1715], ["N", "1c", "2/3", "1/3", 0.426], ["N", "1c", "2/3", "1/3", 0.9174]]}}, "values": {"formation_energy_eV_per_atom": -1.334, "energy_above_hull_meV_per_atom": 47, "cohesive_energy_eV_per_atom": 5.44, "band_gap_eV": 0.0, "states_at_fermi_level_per_eV_per_atom": 0.36, "unenhanced_sommerfeld_coefficient_mJ_per_K2_per_mol_of_atoms": 0.85, "density_g_per_cm3": 5.74, "volume_Å3_per_atom": 16.22, "magnetic_order": "none", "formation_energy_with_spin_orbit_eV_per_atom": -1.334, "band_gap_with_spin_orbit_eV": 0.0, "states_at_fermi_level_with_spin_orbit_per_eV_per_atom": 0.36, "dimensions_of_bonding": 3, "is_polar": true, "nearest_neighbours_Å": {"Ti–N": 2.16, "Sc–N": 2.21, "Ti–Sn": 2.94, "Sc–Sn": 3.07}, "neighbours": {"Sc1": "3 N at 2.21 Å, 3 Ti at 2.93 Å, 3 Sn at 3.08 Å and 6 Sc at 3.25 Å", "Sc2 and Sc3": "3 N at 2.22 to 2.23 Å, 9 Sc at 3.03 to 3.25 Å and 3 Sn at 3.07 to 3.08 Å", "Ti": "3 N at 2.16 Å, 3 Sc at 2.93 Å, 3 Sn at 2.94 Å and 6 Ti at 3.25 Å", "Sn1": "3 Ti at 2.94 Å, 3 Sc at 3.07 Å and 6 Sn at 3.25 Å [anticuboctahedron]", "Sn2": "6 Sc at 3.08 Å and 6 Sn at 3.25 Å [anticuboctahedron]", "N1": "6 Sc (3 at 2.22 and 3 at 2.23 Å) [NSc₆ octahedron, angles 86 to 94°]", "N2": "3 Ti at 2.16 Å and 3 Sc at 2.21 Å [NTi₃Sc₃ octahedron, angles 84 to 98°]"}, "lowest_mixture_of_other_formulas": [{"formula": "ScSn", "space_group": "I4_1/amd", "share_of_atoms": 0.435, "formation_energy_eV_per_atom": -0.695, "structure_is_by_analogy": true}, {"formula": "Sc5TiN6", "space_group": "C2/m", "share_of_atoms": 0.339, "formation_energy_eV_per_atom": -2.145, "structure_is_from": "Alexandria"}, {"formula": "Ti6N5", "space_group": "C2/m", "share_of_atoms": 0.177, "formation_energy_eV_per_atom": -1.854, "structure_is_from": "Alexandria"}, {"formula": "ScSn2", "space_group": "I4_1/amd", "share_of_atoms": 0.048, "formation_energy_eV_per_atom": -0.473, "structure_is_from": "the Materials Project"}], "energy_above_that_mixture_meV_per_atom": 47}, "notes_on_the_results": {"notes": ["Through its 3 N, Sc1 shares edges with 3 Ti, and corners with 6 Sc (Sc–N–Sc 94°) and 3 Ti. Through their 3 N, Sc2 and Sc3 each share edges with 3 Sc, and corners with 9 Sc (Sc–N–Sc 94 to 180°). Through its 3 N, Ti shares edges with 3 Sc, and corners with 3 Sc and 6 Ti (Ti–N–Ti 98°). That count leaves out Sn.", "The formation energy is relative to hcp Sc (ferromagnetic in r²SCAN, unlike the real metal; the moments lower that metal by about 40 meV per Sc atom), ω-Ti (lower in r²SCAN than its usual form), grey Sn and N₂ molecules.", "No lower state came from starting with parallel or opposed spins. The first, coarse run had moments, which died in the relaxation."]}, "run_times": {"relaxation_and_ground_state": ["The learned potential PET-MAD, first guess at the structure, which DFT may not use (8 atoms): 14 s on 4 vCPUs (AMD EPYC).", "r²SCAN single point, 7 runs: from 8 s (8 atoms, 288 k-points, light settings) to 29 s (16 atoms, 144 k-points, spin-polarised, light settings) on 4 vCPUs (AMD EPYC), summing to 2.0 min.", "r²SCAN single point, 2 runs (16 atoms, 144 k-points, spin-polarised, light settings): 20 to 22 s each on 16 vCPUs (AMD EPYC).", "r²SCAN relaxation, 2 runs (8 atoms, 288 k-points, spin-polarised, 6 steps): 13 to 14 s each on 16 vCPUs (AMD EPYC).", "r²SCAN single point with band energies (8 atoms, 432 k-points, bands at 221 k-points): 9 s on 16 vCPUs (AMD EPYC).", "r²SCAN single point with density of states (8 atoms, 162 k-points, 1,296-point k-mesh for the density of states): 18 s on 4 vCPUs (AMD EPYC).", "r²SCAN+SOC single point with density of states (8 atoms, 162 k-points, 1,296-point k-mesh for the density of states): 22 s on 16 vCPUs (AMD EPYC).", "Together these used 37 vCPU-minutes."]}}